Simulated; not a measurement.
{"formula": "LaHfNi2Al4", "space_group": "Amm2", "property": "orbital make-up of the electronic states", "method": {"name": "r²SCAN, with Löwdin's projections of the states", "program": "our DFT code", "known_error": "In our tests on 61 crystals, our DFT code and VASP agreed within 0.05 eV on a centre and 1 point on a share nine times in ten, but another choice of orbitals often changes a share by 10 to 60% of itself, and typically moves a centre by 0.1 eV, or by 0.3 for an early metal's d and 0.7 for a metal's p."}, "notes": ["Our DFT code projects the states on free atoms' orbitals, made orthogonal by Löwdin's method, and our own script averages over energy, so counts and shares are approximate.", "A shell's centre is the mean energy of the middle 80% of its filled states, over all its element's atoms, and its marks are the means around their 10% and 90% points. Its count includes its share of the bonds, so a formally empty shell has one too.", "Energies are from the Fermi level, and states are counted down to −12 eV, or −17 for La 5d, Hf 5d and Al 3p. A shell may have gaps between its marks, so its centre is a mean and needn't be a level. Weight in a distant band can pull a mark far out, and the centre too.", "Densities of states are of both spins, and are converged to about 5%, except beside narrow peaks and in dips. Those at the Fermi level are averaged over about 0.1 eV, so beside a steep edge they take in its tail.", "The rest of the states lies in shells that aren't named, such as most elements' outer s, or in no orbital, as between the atoms. Most metals' empty p shells aren't projected on, so their neighbours' counts and shares take in part of that weight.", "The d shell of La is wide enough to take in part of the neighbours' states, so its weight in the filled states and at the Fermi level can be too high.", "The f shell of La is empty in the free atom, so its count is mixed in from other states, and its weight in the filled states and at the Fermi level depends much on the projection.", "These states are calculated without spin–orbit coupling, which would split Hf 5d."], "structure": {"cell": {"a": 6.834, "b": 4.095, "c": 9.908}, "sites": [["La", "2a", 0, 0, 0], ["Hf", "2b", 0.5, 0, 0.1235], ["Ni", "2a", 0, 0, 0.2795], ["Ni", "2b", 0.5, 0, 0.8551], ["Al", "4c", 0.2132, 0, 0.7128], ["Al", "4c", 0.3129, 0, 0.405]], "relaxed_in": "r²SCAN", "starting_structure": "a calculated one from the Open Quantum Materials Database"}, "values": {"filled_shells": {"La 5d": {"electrons_per_atom": 2.6, "centre_eV": -2.52, "lower_mark_eV": -6.0, "upper_mark_eV": -0.3}, "La 4f": {"electrons_per_atom": 0.2, "centre_eV": -1.8, "lower_mark_eV": -3.9, "upper_mark_eV": -0.3}, "Hf 5d": {"electrons_per_atom": 3.0, "centre_eV": -2.14, "lower_mark_eV": -5.6, "upper_mark_eV": -0.3}, "Ni 3d": {"electrons_per_atom": 8.9, "centre_eV": -2.31, "lower_mark_eV": -3.4, "upper_mark_eV": -1.3}, "Al 3p": {"electrons_per_atom": 2.3, "centre_eV": -3.12, "lower_mark_eV": -7.3, "upper_mark_eV": -0.6}}, "states_at_the_fermi_level_per_eV_per_atom": 0.4, "mean_states_per_eV_per_atom_in_ranges_from_the_fermi_level": {"−1.5 to 0 eV": 0.62, "−0.3 to 0 eV": 0.59, "0 to 0.3 eV": 0.28, "0 to 1.5 eV": 0.54}, "shares_at_the_fermi_level_percent": {"Al 3p": 29, "Hf 5d": 26, "La 5d": 17, "Ni 3d": 16, "La 4f": 2, "the rest": 10}, "states_at_the_fermi_level_per_eV_per_atom_of_its_element": {"La 5d": 0.54, "La 4f": 0.055, "Hf 5d": 0.84, "Ni 3d": 0.26, "Al 3p": 0.24}}, "ground_state": {"method": "r²SCAN", "program": "our DFT code", "energy_above_hull_meV_per_atom": 112, "magnetic_order": "none"}, "notes_on_the_results": {"notes": ["Within 1.5 eV of the Fermi level the density of states, per eV and atom and averaged over about 0.1 eV, is highest (0.83) at +1.10 eV. Within 1.5 eV of the Fermi level it is lowest (0.26) at +0.20 eV."]}, "run_times": {"this_property": ["Our DFT code, r²SCAN single point with density of states (8 atoms, 405 k-points, 2,890-point k-mesh for the density of states): 41 s on 16 vCPUs (Intel Xeon)."]}}